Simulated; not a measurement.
{"formula": "YbNi2Zn3", "space_group": "P6/mmm", "property": "orbital make-up of the electronic states", "method": {"name": "r²SCAN, with Löwdin's projections of the states", "program": "our DFT code", "known_error": "In our tests on 61 crystals, our DFT code and VASP agreed within 0.05 eV on a centre and 1 point on a share nine times in ten, but another choice of orbitals often changes a share by 10 to 60% of itself, and typically moves a centre by 0.1 eV, or by 0.3 for an early metal's d and 0.7 for a metal's p."}, "notes": ["Our DFT code projects the states on free atoms' orbitals, made orthogonal by Löwdin's method, and our own script averages over energy, so counts and shares are approximate.", "A shell's centre is the mean energy of the middle 80% of its filled states, over all its element's atoms, and its marks are the means around their 10% and 90% points. Its count includes its share of the bonds, so a formally empty shell has one too.", "In our tests against measurement (in arXiv:1505.05245 and arXiv:2007.11150), r²SCAN put the d states of Zn and Cd 1.6 to 3.2 eV too high.", "Energies are from the Fermi level, and states are counted down to −12 eV, or −17 for Yb 5d and Zn 3d. A shell may have gaps between its marks, so its centre is a mean and needn't be a level. Weight in a distant band can pull a mark far out, and the centre too.", "Densities of states are of both spins, and are converged to about 5%, except beside narrow peaks and in dips. Those at the Fermi level are averaged over about 0.1 eV, so beside a steep edge they take in its tail.", "The rest of the states lies in shells that aren't named, such as most elements' outer s, or in no orbital, as between the atoms. Most metals' empty p shells aren't projected on, so their neighbours' counts and shares take in part of that weight.", "The d shell of Yb is wide enough to take in part of the neighbours' states, so its weight in the filled states and at the Fermi level can be too high.", "These states are calculated without spin–orbit coupling, which would split Yb 4f.", "The remaining notes are on the crystal's structure and ground state.", "r²SCAN binds trivalent Yb too weakly, by about 0.6 eV for each Yb atom beyond its usual error, and divalent YbCl₂ by 0.4, in our tests against measurement. It also puts Yb's filled 4f levels too high, which narrows the gap of a compound of divalent Yb or closes it."], "caution": "The crystal's structure or ground state is in some doubt; see the notes after the results.", "values": {"filled_shells": {"Yb 5d": {"electrons_per_atom": 2.5, "centre_eV": -3.31, "lower_mark_eV": -7.4, "upper_mark_eV": -0.4}, "Yb 4f": {"electrons_per_atom": 13.7, "centre_eV": -0.32, "lower_mark_eV": -0.4, "upper_mark_eV": -0.2}, "Ni 3d": {"electrons_per_atom": 9.0, "centre_eV": -1.72, "lower_mark_eV": -2.8, "upper_mark_eV": -0.8}, "Zn 3d": {"electrons_per_atom": 10.0, "centre_eV": -7.54, "lower_mark_eV": -8.1, "upper_mark_eV": -7.1}}, "states_at_the_fermi_level_per_eV_per_atom": 0.63, "mean_states_per_eV_per_atom_in_ranges_from_the_fermi_level": {"−1.5 to 0 eV": 2.5, "−0.3 to 0 eV": 3.01, "0 to 0.3 eV": 0.57, "0 to 1.5 eV": 0.48}, "shares_at_the_fermi_level_percent": {"Yb 4f": 27, "Ni 3d": 24, "Yb 5d": 20, "Zn 3d": 1, "the rest": 28}, "states_at_the_fermi_level_per_eV_per_atom_of_its_element": {"Yb 5d": 0.74, "Yb 4f": 1.01, "Ni 3d": 0.46, "Zn 3d": 0.013}}, "structure": {"cell": {"a": 5.137, "c": 3.946}, "sites": [["Yb", "1a", 0, 0, 0], ["Ni", "2c", "1/3", "2/3", 0], ["Zn", "3g", 0.5, 0, 0.5]], "relaxed_in": "r²SCAN", "starting_structure": "a calculated one from the Open Quantum Materials Database"}, "ground_state": {"method": "r²SCAN", "program": "our DFT code", "energy_above_hull_meV_per_atom": 19, "magnetic_order": "none"}, "notes_on_the_results": {"notes": ["Within 1.5 eV of the Fermi level the density of states, per eV and atom and averaged over about 0.1 eV, is highest (9.88) at −0.30 eV. It stays above half of that from −0.42 to −0.23 eV. Within 1.5 eV of the Fermi level it is lowest (0.31) at the upper end of that range.", "The remaining notes are on the crystal's structure and ground state.", "The crystal lies 19 meV per atom above another structure of this formula, one built by analogy with a form of CaNi₂Zn₃, in space group P6/mmm too but with its atoms arranged differently.", "Spin–orbit coupling takes the ground state's density of states at the Fermi level from 0.63 to 1.01 per eV per atom. So large a change may come from a sharp peak, and is then unreliable."]}, "run_times": {"this_property": ["Our DFT code, r²SCAN single point with density of states (6 atoms, 576 k-points, 3,825-point k-mesh for the density of states): 37 s on 4 vCPUs (Intel Xeon)."]}}